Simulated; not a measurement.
{"formula": "C34H32N2O4", "space_group": "P-1", "property": "orbital make-up of the electronic states", "method": {"name": "r²SCAN+rVV10, with Löwdin's projections of the states", "program": "our DFT code", "known_error": "In our tests on 61 crystals, our DFT code and VASP agreed within 0.05 eV on a centre and 1 point on a share nine times in ten, but another choice of orbitals often changes a share by 10 to 60% of itself, and typically moves a centre by 0.1 eV, or by 0.3 for an early metal's d and 0.7 for a metal's p."}, "notes": ["Our DFT code projects the states on free atoms' orbitals, made orthogonal by Löwdin's method, and our own script averages over energy, so counts and shares are approximate.", "A shell's centre is the mean energy of the middle 80% of its filled states, over all its element's atoms, and its marks are the means around their 10% and 90% points. Its count includes its share of the bonds, so a formally empty shell has one too.", "Energies are from the valence-band top, and states are counted down to −12 eV. A shell may have gaps between its marks, so its centre is a mean and needn't be a level. Weight in a distant band can pull a mark far out, and the centre too.", "The shares of the highest filled and the lowest empty state are means over any states that are degenerate with them. Those within 0.3 eV can differ, since a flatter band nearby can outweigh that state.", "The rest of the states lies in shells that aren't named, such as most elements' outer s, or in no orbital, as between the atoms."], "caution": "Some of these results are doubtful; see the notes after them.", "structure": {"cell": {"a": 7.09, "b": 8.676, "c": 11.644, "alpha": 71.6, "beta": 79.74, "gamma": 69.32}, "sites": [["C", "2i", 0.0184, 0.4296, 0.1617], ["C", "2i", 0.0248, 0.695, 0.6186], ["C", "2i", 0.0663, 0.5468, 0.7222], ["C", "2i", 0.0998, 0.144, 0.3639], ["C", "2i", 0.1098, 0.6786, 0.504], ["C", "2i", 0.1341, 0.2713, 0.1485], ["C", "2i", 0.1764, 0.1261, 0.2508], ["C", "2i", 0.192, 0.3875, 0.706], ["C", "2i", 0.2399, 0.5227, 0.4877], ["C", "2i", 0.2377, 0.232, 0.8139], ["C", "2i", 0.2822, 0.3733, 0.5904], ["C", "2i", 0.3353, 0.5089, 0.3716], ["C", "2i", 0.3541, 0.7431, 0.9573], ["C", "2i", 0.4143, 0.2161, 0.5697], ["C", "2i", 0.4652, 0.3563, 0.3564], ["C", "2i", 0.4588, 0.5659, 0.0361], ["C", "2i", 0.503, 0.2086, 0.4564], ["H", "2i", 0.009, 0.4597, 0.9168], ["H", "2i", 0.0765, 0.7901, 0.4258], ["H", "2i", 0.1335, 0.0345, 0.443], ["H", "2i", 0.1957, 0.2556, 0.059], ["H", "2i", 0.1557, 0.8355, 0.0919], ["H", "2i", 0.2097, 0.9909, 0.9748], ["H", "2i", 0.2729, 0.0024, 0.2395], ["H", "2i", 0.228, 0.743, 0.9152], ["H", "2i", 0.305, 0.624, 0.296], ["H", "2i", 0.3506, 0.5272, 0.1096], ["H", "2i", 0.3848, 0.8645, 0.0775], ["H", "2i", 0.3952, 0.9121, 0.5574], ["H", "2i", 0.4184, 0.4287, 0.9214], ["H", "2i", 0.4472, 0.102, 0.6456], ["H", "2i", 0.4582, 0.791, 0.8857], ["H", "2i", 0.4583, 0.6529, 0.7315], ["O", "2i", 0.0931, 0.1776, 0.8699], ["O", "2i", 0.4163, 0.1629, 0.8437], ["N", "2i", 0.2709, 0.867, 0.0316]], "relaxed_in": "r²SCAN+rVV10", "starting_structure": "a measured one from the Crystallography Open Database"}, "values": {"filled_shells": {"C 2p": {"electrons_per_atom": 2.7, "centre_eV": -5.38, "lower_mark_eV": -9.7, "upper_mark_eV": -1.8}, "H 1s": {"electrons_per_atom": 0.6, "centre_eV": -6.5, "lower_mark_eV": -10.2, "upper_mark_eV": -3.7}, "O 2p": {"electrons_per_atom": 4.7, "centre_eV": -3.85, "lower_mark_eV": -7.9, "upper_mark_eV": -1.6}, "N 2p": {"electrons_per_atom": 3.8, "centre_eV": -8.19, "lower_mark_eV": -10.1, "upper_mark_eV": -4.9}}, "shares_within_0.3_eV_of_the_valence_band_top_percent": {"C 2p": 94, "O 2p": 5, "the rest": 1}, "shares_within_0.3_eV_of_the_conduction_band_bottom_percent": {"C 2p": 95, "O 2p": 2, "the rest": 3}, "shares_of_the_highest_filled_state_percent": {"C 2p": 94, "O 2p": 5, "the rest": 1}, "shares_of_the_lowest_empty_state_percent": {"C 2p": 94, "O 2p": 2, "the rest": 3}}, "ground_state": {"method": "r²SCAN+rVV10", "program": "our DFT code", "energy_above_hull_meV_per_atom": 135, "magnetic_order": "none"}, "notes_on_the_results": {"notes": ["What a shell has below the lowest energy that is counted, as in the 2s bands of N, O and F, is left out, so its count can be short. That limit may run through a band here, so the marks and centres of H 1s and N 2p may depend on it.", "The remaining notes are on the crystal's structure and ground state.", "In our tests on crystals of molecules, so narrow a gap in r²SCAN+rVV10 was typically 25 to 40% narrower than HSE06's, which may itself be too narrow."]}, "run_times": {"this_property": ["Our DFT code, r²SCAN+rVV10 single point with density of states (72 atoms, 48 k-points, 315-point k-mesh for the density of states): 3.2 min on 16 vCPUs (AMD EPYC)."]}}